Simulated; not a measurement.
{"formula": "Ti4IrAl", "space_group": "C2/m", "property": "Mössbauer parameters", "of": {"nucleus": "193Ir"}, "method": {"name": "r²SCAN", "program": "dft", "known_error": "These runs use's own PAW data, which differ from the ground state's."}, "notes": ["Spin–orbit coupling is left out, which can move the gradients at and beside Ir. In our tests it moved some heavy elements' by next to nothing, and Bi's in Bi₂Se₃ by over half.", "Where the asymmetry is near 1, the signs and Vzz's axis say little."], "values": {"sites": {"Ir": {"isomer_shift_mm_per_s": 1.65, "quadrupole_splitting_mm_per_s": 2.22, "Vzz_1e21_V_per_m2": 12.8, "asymmetry": 0.9, "Vzz_axis": "along b"}}}, "structure": {"cell": {"a": 10.36, "b": 3.101, "c": 6.211, "beta": 107.32}, "sites": [["Ti", "4i", 0.3341, 0, 0.6738], ["Ti", "4i", 0.3386, 0, 0.1608], ["Ir", "2a", 0, 0, 0], ["Al", "2c", 0, 0, 0.5]], "relaxed_in": "r²SCAN", "starting_structure": "a calculated one from the Alexandria database"}, "ground_state": {"method": "r²SCAN", "program": "dft", "energy_above_hull_meV_per_atom": 59, "magnetic_order": "none"}, "notes_on_the_results": {"notes": ["The parameters are for atoms at rest. Velocities are for the γ ray of 73 keV. The splitting has the sign of eQVzz, for the ground level's tabulated quadrupole moment Q of +751 mb (Stone, IAEA, INDC(NDS)-0833, 2021).", "By Löwdin's projections in the DFT code, Ir's d orbitals hold 7.97 electrons, and dxy + dx²−y² − (dxz + dyz)/2 − dz² is +0.01, with z along the axis of Vzz. These counts move charge from anions to cations, so they compare only between sites with like neighbours, and to about 0.03 electron. A positive imbalance makes Vzz more positive, but uneven p orbitals, which aren't counted, often outweigh it.", "The isomer shift is against Ir metal, from the density at the nucleus by a straight line that is fitted to the measured shifts of 7 sites. So few sites make the known error itself unsure, and five of them are complex ions, which we calculated in salts of our own choice."]}, "run_times": {"this_property": ["r²SCAN single point with electric field gradients (6 atoms, 4,320 k-points): 3.0 min on 4 vCPUs (Intel Xeon).", "r²SCAN single point with electric field gradients on a coarser k-mesh as a check (6 atoms, 1,920 k-points): 31 s on 4 vCPUs (Intel Xeon).", "r²SCAN single point (6 atoms, 972 k-points): 36 s on 4 vCPUs (AMD EPYC).", "Together these used 16 vCPU-minutes."]}}